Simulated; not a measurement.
{"material": "amorphous SiO₂/largely crystalline HfO₂ with an oxide layer of 75% Tm and 25% In", "family": "dipole layers between amorphous silica and largely crystalline hafnia", "design": {"dopant": "Tm", "codopant": "In", "share": 25}, "added_cations_1e14_per_cm2": {"In": 1.81, "Tm": 5.44}, "method": "Learned potentials made this structure. NEP89 quenched the two films, and PET-MAD relaxed them, and then, with every mass set to 25 u, melted the middle of the stack at 5000 K, held it at 3200 K for 4.5 ps, cooled it to 1400 K in 9 ps and then to 100 K, and relaxed it. r²SCAN in our DFT code at 500 eV (PAW, Γ point, dipole correction) then relaxed it for up to 12 steps, towards 0.12 eV/Å. Atoms tagged 0 stayed where the potentials put them, and those tagged 2 moved as one body. The undoped stacks' and crystalline oxides' values were calculated beforehand in our DFT code, with the same PAW files. A threshold shift is the vacuum step of a blank, which is the same stack with a layer of HfO₂, less this stack's. The learned potential is poor for open 4f shells, so it melted Lu in place of Tm, and only the DFT relaxation tells the two apart. There Tm is trivalent, with its 4f electrons held in the core, so their levels are left out of the gap.", "check_against_measurements": "This method missed its check: for six elements, differences between mean shifts were 0.32 V off, where 0.25 was allowed and predicting no change gives 0.44. That supports a large change's direction, and not its size. The other quantities are unchecked. No measured shift was compared for In. No measured shift was compared for Tm.", "limits": "There is no silicon channel, gate metal or fixed charge, and the layer was put at the interface by hand. The potentials have no explicit long-range electrostatics. PET-MAD's energies favour large dipoles more than r²SCAN's do, so it probably exaggerates differences between layers. The slab's free faces can set its gap. The melt's height is fixed by an assumed volume for each oxide, which the added thickness mostly repeats.", "note": "This is one small glass. Its step scatters from glass to glass by 0.6 to 1.2 V, depending on the layer, so only the mean of many is a prediction. A state's shares are as our DFT code divides it among the atoms, and another division would give other shares.", "caution": "Some of these results are doubtful; see the notes after them.", "zero_of_the_shifts": "The blank only adds HfO₂ to HfO₂, which should shift nothing, yet its vacuum step lies 0.26 ± 0.05 V from that of the stack with no layer, for an unknown cause. So the zero of these shifts is unsure by about that much, and those from the blank were mostly more negative than the measured ones. This layer's mean shift is negative from the blank and positive from the stack with no layer, so the calculation doesn't show which way it moves a threshold.", "threshold_shift_of_all_cells_V": {"mean": -0.171, "standard_error": 0.075, "cells": 128, "mean_from_the_stack_with_no_layer": 0.094}, "r2SCAN": {"vacuum_step_hafnia_less_silica_eV": -1.27, "slab_gap_eV": 3.743, "highest_filled_state_shares": {"O": 0.95, "Si": 0.03, "Hf": 0.0, "In": 0.0, "Tm": 0.02}, "lowest_empty_state_shares": {"O": 0.55, "Si": 0.07, "Hf": 0.03, "In": 0.31, "Tm": 0.03}, "threshold_shift_V": 0.004, "largest_force_left_eV_per_angstrom": 0.103, "dopants": {"In": {"effective_coordination_number": 4.76, "oxygen_bond_angstrom": 2.137, "share_of_its_oxygens_on_Si": 1.0, "share_of_its_oxygens_on_Hf": 0.09}, "Tm": {"effective_coordination_number": 5.14, "oxygen_bond_angstrom": 2.204, "share_of_its_oxygens_on_Si": 0.68, "share_of_its_oxygens_on_Hf": 0.39}}, "Si_O_Si_bridges": 35, "oxygens_on_one_Si": 26, "O_O_bonds": 0}, "structure_from_the_learned_potentials": {"cell_angstrom": [10.5, 10.5, 29.0], "elements": "O O Si O O O O O O Si Si O Si Si Si O O O Si O O O Si O O O Si Si O O Si O O O Si O Si O O Si O O O O O Si O Si O Si Si O O Si Si Si O O O O O Si O O O O Si Si O O O O Hf O O Hf Hf O O Hf O O O Hf O O O O O O O O O Hf O O O Hf Hf O O Hf O Hf O O Hf O Hf O Hf O O O Hf O Hf Hf O O O O O Hf Hf O Hf Hf Hf Hf O O O O O O Hf O O O O Hf O O O O O In Tm Tm O O Tm O Tm O O O O Tm Tm O In O", "tags": "01111011100000101111101111100001011011100010001001100011011011101101010121122121111122211211222211222111122221212111122222112112111111221122222211111111111111111111", "positions_angstrom": [[4.499, 5.243, 8.043], [2.017, 2.504, 9.639], [5.544, 3.08, 16.94], [9.499, 8.719, 13.601], [6.0, 4.577, 12.708], [5.368, 9.921, 7.873], [8.903, 0.856, 11.985], [3.081, 1.042, 13.964], [8.591, 7.93, 10.503], [0.792, 3.009, 8.693], [7.914, 2.068, 6.419], [8.447, 5.785, 8.552], [2.76, 0.124, 5.679], [0.438, 2.083, 5.908], [8.904, 6.443, 10.01], [2.792, 8.955, 5.265], [1.902, 2.996, 12.262], [7.986, 5.701, 11.254], [1.862, 7.386, 13.695], [0.041, 6.174, 10.138], [1.495, 0.269, 11.373], [0.823, 3.657, 5.524], [6.538, 4.849, 11.202], [6.334, 0.85, 9.847], [1.783, 9.1, 13.694], [3.122, 3.545, 14.472], [2.896, 2.802, 10.956], [3.788, 9.513, 8.066], [1.086, 4.467, 7.975], [6.609, 2.054, 5.414], [2.963, 7.455, 6.096], [5.504, 5.884, 10.394], [4.731, 3.863, 5.789], [1.958, 10.167, 16.036], [4.126, 5.403, 9.643], [4.02, 1.155, 5.26], [1.438, 6.847, 10.629], [8.595, 6.423, 14.252], [6.912, 3.54, 10.382], [8.201, 5.135, 7.095], [9.337, 1.757, 5.666], [6.716, 5.608, 6.526], [0.692, 1.671, 14.197], [8.079, 3.522, 7.123], [2.84, 0.066, 7.298], [6.01, 0.874, 8.288], [3.768, 4.076, 10.476], [5.057, 2.26, 5.946], [9.622, 5.495, 6.325], [2.146, 2.418, 13.773], [7.595, 0.5, 12.937], [3.342, 8.028, 7.573], [1.396, 0.926, 5.218], [5.08, 5.308, 6.514], [2.487, 9.595, 10.877], [5.433, 8.598, 15.319], [7.493, 1.018, 7.61], [3.69, 9.268, 11.919], [1.466, 8.441, 10.358], [1.676, 6.366, 6.113], [2.786, 6.306, 9.889], [9.661, 7.525, 14.787], [9.913, 2.937, 9.504], [4.261, 6.503, 5.715], [3.481, 9.93, 9.598], [0.698, 7.024, 14.779], [0.707, 5.04, 6.462], [2.776, 10.074, 14.632], [0.707, 1.94, 7.491], [4.061, 1.885, 11.606], [5.08, 1.998, 7.559], [6.89, 9.639, 12.366], [9.086, 4.735, 22.242], [6.162, 9.719, 16.256], [0.726, 0.507, 18.038], [3.834, 2.148, 23.348], [7.334, 2.149, 23.35], [2.094, 2.374, 19.657], [5.583, 6.097, 23.723], [2.177, 3.817, 18.225], [3.979, 0.03, 18.099], [5.054, 7.405, 16.408], [0.543, 8.209, 18.354], [0.256, 1.308, 16.218], [0.33, 8.872, 21.966], [9.087, 3.293, 23.772], [3.834, 8.871, 21.964], [9.261, 10.373, 16.636], [5.618, 7.561, 19.812], [3.838, 6.149, 21.764], [3.485, 8.045, 18.668], [3.263, 5.46, 17.751], [7.328, 8.87, 21.965], [9.079, 9.984, 22.25], [7.332, 6.151, 21.764], [9.08, 0.849, 23.722], [2.178, 5.196, 20.06], [5.49, 9.034, 18.412], [5.582, 9.987, 22.253], [7.339, 3.621, 21.956], [2.083, 3.29, 23.766], [2.134, 9.456, 18.155], [9.278, 10.235, 20.011], [7.479, 0.878, 16.367], [8.942, 4.938, 20.08], [0.334, 6.151, 21.763], [5.587, 4.737, 22.241], [5.583, 0.852, 23.729], [0.331, 7.394, 23.353], [7.718, 5.313, 17.82], [3.833, 7.395, 23.352], [7.281, 10.444, 18.277], [9.078, 8.539, 23.777], [5.571, 5.084, 20.03], [8.936, 3.809, 18.183], [7.221, 7.864, 17.952], [7.304, 6.365, 19.596], [0.332, 2.148, 23.346], [2.082, 6.095, 23.719], [3.836, 3.619, 21.954], [2.082, 0.848, 23.72], [0.33, 0.9, 21.763], [9.052, 2.295, 19.544], [7.17, 1.305, 19.75], [7.329, 7.395, 23.354], [8.042, 0.607, 14.457], [0.272, 1.174, 19.798], [2.082, 9.982, 22.248], [9.034, 8.923, 18.174], [3.979, 6.247, 19.615], [0.257, 4.647, 18.157], [1.477, 2.76, 16.724], [2.055, 10.261, 20.081], [8.946, 7.542, 19.732], [3.84, 0.9, 21.765], [2.082, 8.538, 23.775], [3.921, 1.317, 19.659], [9.138, 7.749, 16.308], [7.33, 0.901, 21.766], [0.334, 3.62, 21.952], [5.579, 8.542, 23.782], [2.086, 4.734, 22.241], [9.083, 6.097, 23.721], [5.585, 3.295, 23.767], [6.419, 7.798, 14.344], [6.44, 1.567, 12.589], [4.175, 2.877, 17.832], [0.097, 10.389, 12.781], [7.234, 6.523, 16.088], [3.819, 5.561, 15.728], [9.135, 2.482, 16.592], [3.224, 6.838, 14.251], [0.199, 6.328, 19.593], [5.55, 2.303, 20.094], [7.784, 7.663, 12.54], [5.568, 10.252, 20.114], [5.795, 2.089, 15.624], [1.492, 6.754, 12.257], [6.884, 2.558, 17.823], [5.134, 2.889, 13.571], [8.234, 2.042, 10.224], [4.192, 9.377, 14.697], [5.162, 0.107, 11.438], [5.648, 4.557, 16.188]]}, "structure_after_r2SCAN": {"cell_angstrom": [10.5, 10.5, 29.0], "elements": "O O Si O O O O O O Si Si O Si Si Si O O O Si O O O Si O O O Si Si O O Si O O O Si O Si O O Si O O O O O Si O Si O Si Si O O Si Si Si O O O O O Si O O O O Si Si O O O O Hf O O Hf Hf O O Hf O O O Hf O O O O O O O O O Hf O O O Hf Hf O O Hf O Hf O O Hf O Hf O Hf O O O Hf O Hf Hf O O O O O Hf Hf O Hf Hf Hf Hf O O O O O O Hf O O O O Hf O O O O O In Tm Tm O O Tm O Tm O O O O Tm Tm O In O", "tags": "01111011100000101111101111100001011011100010001001100011011011101101010121122121111122211211222211222111122221212111122222112112111111221122222211111111111111111111", "positions_angstrom": [[4.499, 5.243, 8.043], [2.062, 2.512, 9.585], [5.679, 2.971, 16.773], [9.61, 8.613, 13.515], [6.107, 4.538, 12.632], [5.368, 9.921, 7.873], [8.973, 0.738, 11.843], [3.184, 0.976, 13.863], [8.66, 7.912, 10.448], [0.792, 3.009, 8.693], [7.914, 2.068, 6.419], [8.447, 5.785, 8.552], [2.76, 0.124, 5.679], [0.438, 2.083, 5.908], [8.964, 6.423, 9.97], [2.792, 8.955, 5.265], [1.952, 2.96, 12.194], [8.054, 5.662, 11.2], [1.966, 7.33, 13.591], [0.089, 6.14, 10.07], [1.552, 0.239, 11.348], [0.823, 3.657, 5.524], [6.595, 4.833, 11.116], [6.334, 0.833, 9.839], [1.864, 9.03, 13.608], [3.219, 3.477, 14.37], [2.951, 2.783, 10.899], [3.788, 9.513, 8.066], [1.086, 4.467, 7.975], [6.609, 2.054, 5.414], [2.963, 7.455, 6.096], [5.553, 5.896, 10.367], [4.731, 3.863, 5.789], [2.103, 10.069, 15.92], [4.168, 5.403, 9.637], [4.02, 1.155, 5.26], [1.474, 6.827, 10.56], [8.722, 6.319, 14.154], [6.915, 3.554, 10.23], [8.201, 5.135, 7.095], [9.337, 1.757, 5.666], [6.716, 5.608, 6.526], [0.792, 1.583, 14.085], [8.079, 3.522, 7.123], [2.84, 0.066, 7.298], [6.01, 0.874, 8.288], [3.815, 4.08, 10.475], [5.057, 2.26, 5.946], [9.622, 5.495, 6.325], [2.24, 2.346, 13.674], [7.673, 0.436, 12.812], [3.342, 8.028, 7.573], [1.396, 0.926, 5.218], [5.08, 5.308, 6.514], [2.511, 9.554, 10.841], [5.531, 8.508, 15.186], [7.493, 1.018, 7.61], [3.727, 9.174, 11.85], [1.482, 8.42, 10.295], [1.676, 6.366, 6.113], [2.834, 6.307, 9.848], [9.795, 7.417, 14.682], [9.945, 2.97, 9.544], [4.261, 6.503, 5.715], [3.492, 9.951, 9.582], [0.835, 6.926, 14.698], [0.707, 5.04, 6.462], [2.894, 9.998, 14.505], [0.707, 1.94, 7.491], [4.124, 1.859, 11.539], [5.08, 1.998, 7.559], [6.918, 9.583, 12.303], [9.249, 4.644, 22.07], [6.3, 9.608, 16.11], [0.842, 0.385, 17.898], [3.998, 2.057, 23.175], [7.498, 2.058, 23.177], [2.237, 2.283, 19.495], [5.747, 6.006, 23.55], [2.331, 3.715, 18.071], [4.128, -0.07, 17.935], [5.153, 7.32, 16.273], [0.695, 8.115, 18.206], [0.378, 1.204, 16.091], [0.494, 8.781, 21.794], [9.25, 3.202, 23.599], [3.997, 8.78, 21.791], [9.393, 10.26, 16.465], [5.77, 7.464, 19.664], [4.002, 6.058, 21.592], [3.623, 7.946, 18.531], [3.422, 5.358, 17.596], [7.492, 8.779, 21.792], [9.242, 9.893, 22.077], [7.496, 6.06, 21.592], [9.243, 0.758, 23.55], [2.335, 5.097, 19.9], [5.625, 8.93, 18.263], [5.745, 9.896, 22.08], [7.502, 3.53, 21.784], [2.247, 3.199, 23.593], [2.278, 9.362, 18.004], [9.425, 10.156, 19.865], [7.614, 0.774, 16.224], [9.104, 4.849, 19.904], [0.498, 6.06, 21.59], [5.75, 4.646, 22.068], [5.746, 0.761, 23.556], [0.494, 7.303, 23.18], [7.859, 5.201, 17.655], [3.996, 7.304, 23.18], [7.442, 10.335, 18.123], [9.242, 8.448, 23.604], [5.731, 4.987, 19.858], [9.102, 3.724, 18.017], [7.351, 7.755, 17.798], [7.461, 6.268, 19.429], [0.496, 2.057, 23.174], [2.245, 6.004, 23.546], [4.0, 3.528, 21.782], [2.246, 0.758, 23.547], [0.494, 0.809, 21.591], [9.207, 2.208, 19.365], [7.325, 1.216, 19.583], [7.492, 7.304, 23.181], [8.18, 0.525, 14.313], [0.418, 1.095, 19.639], [2.245, 9.891, 22.075], [9.173, 8.826, 18.026], [4.139, 6.147, 19.454], [0.416, 4.562, 17.976], [1.618, 2.634, 16.6], [2.22, 10.178, 19.918], [9.093, 7.448, 19.57], [4.004, 0.809, 21.593], [2.246, 8.447, 23.603], [4.072, 1.216, 19.494], [9.271, 7.639, 16.198], [7.493, 0.81, 21.594], [0.498, 3.529, 21.78], [5.743, 8.451, 23.609], [2.25, 4.643, 22.068], [9.246, 6.006, 23.548], [5.748, 3.204, 23.595], [6.502, 7.689, 14.215], [6.567, 1.553, 12.468], [4.318, 2.778, 17.67], [0.144, 10.33, 12.727], [7.351, 6.427, 15.95], [3.939, 5.477, 15.561], [9.273, 2.383, 16.437], [3.35, 6.795, 14.099], [0.368, 6.243, 19.413], [5.7, 2.199, 19.929], [7.859, 7.598, 12.473], [5.724, 10.162, 19.946], [5.912, 1.959, 15.478], [1.523, 6.704, 12.18], [7.014, 2.455, 17.655], [5.24, 2.841, 13.484], [8.239, 2.021, 10.167], [4.321, 9.319, 14.548], [5.178, 0.047, 11.405], [5.775, 4.434, 15.989]]}, "notes_on_the_results": {"known_limit": "Where our DFT code holds a lanthanide's 4f shell in the core, it uses pslibrary's PAW files with an added f projector. That projector was set by agreement with VASP, so a repeat in VASP isn't wholly independent. "}, "run_times": ["melt and quench of 2 cells with the learned potential PET-MAD, 64 runs (164 atoms): 2,062 to 6,628 s each on 4 vCPUs (AMD EPYC, Intel Xeon).", "r²SCAN relaxation in our DFT code, 128 runs (164 atoms): 166 to 1,168 s each on 16 vCPUs (AMD EPYC, Intel Xeon).", "HSE06 single point in our DFT code, 4 runs (164 atoms): 522 to 1,091 s each on 16 vCPUs (AMD EPYC, Intel Xeon)."]}